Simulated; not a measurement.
{"formula": "Na3SbO3", "space_group": "I-43m", "property": "relaxed structure and formation energy", "method": {"name": "r²SCAN", "program": "dft", "known_error": "On oxides and halides in our tests, it missed measured formation enthalpies by 0.07 eV per atom and volumes by 1% on average. Its competing phases and elements may have used one too. Put on one zero, their energies agreed within 0.13 meV per atom in nine of ten, but about one magnetic run in fifty ended in another state."}, "notes": ["A learned potential took the relaxation's first steps, and DFT finished it. No distortion of lower symmetry was looked for, except any that an order of spins or orbitals brings, so the crystal may be unstable against one.", "The values with spin–orbit coupling rest on a further run, with no atom moved. All the others leave it out.", "The hull is built from a list of measured and predicted phases of these elements, in the same method. Most of those were relaxed by a learned potential and then loosely by DFT, which in a few left the potential's cell as it was.", "The formation energy is relative to bcc Na, rhombohedral Sb and O₂ molecules.", "The gap in r²SCAN is typically 20 to 30% too narrow, by our tests."], "structure": {"cell": {"a": 9.465}, "sites": [["Na", "24g", 0.1216, 0.1216, 0.3972], ["Sb", "8c", 0.3547, 0.3547, 0.3547], ["O", "24g", 0.1304, 0.1304, 0.6486]], "relaxed_in": "r²SCAN", "before_relaxation": {"source": "a calculated one from the Materials Project", "space_group": "I-43m", "cell": {"a": 9.442}, "sites": [["Na", "24g", 0.1216, 0.1216, 0.3988], ["Sb", "8c", 0.3551, 0.3551, 0.3551], ["O", "24g", 0.1301, 0.1301, 0.6482]]}}, "values": {"formation_energy_eV_per_atom": -1.701, "energy_above_hull_meV_per_atom": 0, "cohesive_energy_eV_per_atom": 3.74, "band_gap_eV": 3.41, "gap_is_direct": false, "least_direct_gap_eV": 3.44, "density_g_per_cm3": 3.74, "volume_Å3_per_atom": 15.14, "magnetic_order": "none", "formation_energy_with_spin_orbit_eV_per_atom": -1.697, "band_gap_with_spin_orbit_eV": 3.36, "least_direct_gap_with_spin_orbit_eV": 3.4, "dimensions_of_bonding": 3, "is_polar": false, "nearest_neighbours_Å": {"Sb–O": 1.96, "Na–O": 2.38}, "neighbours": {"Na": "5 O (3 at 2.38 and 2 at 2.43 Å) [NaO₅ square pyramid]", "Sb": "3 O at 1.96 Å [SbO₃ trigonal pyramid]", "O": "1 Sb at 1.96 Å and 5 Na (3 at 2.38 and 2 at 2.43 Å)"}, "shortest_distances_of_other_pairs_Å": {"Na–Na": 3.01, "Na–Sb": 3.15, "Sb–Sb": 3.89}, "lowest_mixture_of_other_formulas": [{"formula": "Na3SbO4", "space_group": "P2/c", "share_of_atoms": 0.857, "formation_energy_eV_per_atom": -1.829, "structure_is_from": "the Materials Project"}, {"formula": "Na3Sb", "space_group": "P6_3/mmc", "share_of_atoms": 0.143, "formation_energy_eV_per_atom": -0.577, "structure_is_from": "the Materials Project"}], "energy_above_that_mixture_meV_per_atom": -51}, "notes_on_the_results": {"notes": ["Through its 5 O, Na shares edges with 7 Na and 1 Sb, and corners with 6 Na (Na–O–Na 102 to 162°) and 3 Sb. Through its 3 O, Sb shares edges with 3 Na, and corners with 9 Na.", "Learned potentials relaxed some other structures of this formula and put them higher, and DFT didn't calculate them. The nearest is in space group P2_13, and is estimated to lie about 70 meV per atom higher.", "The relaxed crystal is itself among the listed phases, one from the Materials Project, and the Materials Project or the COD lists a sample in its space group.", "No moments survive from a start with parallel spins.", "The band gap is indirect, from Γ to a point near k = (0.72, 0.28, 0.28). The least direct gap lies at N. Here k is in the reciprocal axes of the conventional cell."]}, "run_times": {"relaxation_and_ground_state": ["r²SCAN single point, 3 runs (28 atoms): from 14 s (3×3×3 k-mesh) to 30 s (5×5×5 k-mesh) on 4 vCPUs (AMD EPYC), summing to 62 s.", "r²SCAN relaxation (28 atoms, 3×3×3 k-mesh, 5 steps): 26 s on 4 vCPUs (AMD EPYC).", "r²SCAN single point with band energies, 3 runs (28 atoms, 3×3×3 k-mesh): from 13 s (bands at 22 k-points) to 16 s (bands at 21 k-points) on 16 vCPUs (AMD EPYC), summing to 42 s.", "r²SCAN+SOC single point with band energies (28 atoms, 3×3×3 k-mesh, bands at 10 k-points): 22 s on 16 vCPUs (AMD EPYC).", "Together these used 23 vCPU-minutes."]}}